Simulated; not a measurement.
{"property": "binding of a point defect to a dislocation", "host": "GaAs", "host_structure": "zinc-blende", "dislocation": "perfect screw dislocation", "burgers_vector": "1/2⟨110⟩, 4.01 Å long", "line": "⟨110⟩", "form": "glide set, reconstructed with a double period, which in r²SCAN lies 0.04 eV/Å above the lowest form found", "defect": "N in place of As", "series": ["Substitutes for As, and its vacancy, at the perfect screw dislocation (glide set) in GaAs, by defect", "N in place of As at the dislocations of GaAs, by dislocation"], "definition": "The defect's energy in the perfect crystal less that at its best place found at the core, each over the same cell without it, so that a positive value means attraction. The defect is defined by the atoms added and removed, and may take any shape. The main value has the Fermi level at the middle of each method's own gap, and on each side the charge that HSE06 makes stable there, among those found. The cores' own bands keep their filling.", "cell": "A periodic cell of 576 atoms, 16.0 Å long along the line, has two straight dislocations of opposite sign. Each lies 20 Å from the nearest other, and the cell was strained to cancel its mean stress, except along the line. They were begun undissociated, and the cell is too small for widely split partials. One dislocation takes the defect.", "method": "Plane-wave PAW DFT in our DFT code, at 0 K, with no vibrations or spin–orbit coupling. Every run has a cutoff of 330 eV (the middle of its fade, and below the program's default for many elements), with our DFT code's larger frozen core for As, and Gaussian smearing of 0.01 eV. r²SCAN relaxed the structures, at its own lattice. The values in HSE06 and a dielectric-dependent r²SCAN hybrid (8.6% exact exchange, which is 1/ε∞ in r²SCAN) are single points on those. Each supercell's energy follows our DFT code's search for lower electronic states, magnetic ones included. The reference is a perfect supercell of 576 atoms with the same length along the line. Forces are under 0.02 eV/Å, at the k-point (¼, ¼, ¼). Charged cells have Kumagai and Oba's correction, with r²SCAN's static permittivity (a mean of 13.7), and the two cells are aligned by the potential at the atoms farthest from the cores. A charge counts only where our own test finds its carriers bound to the defect, and not spread through the cell or along a core. A carrier that only a hybrid's own relaxation would trap is missed.", "search": "At the core the learned potential PET-MAD made 63 relaxations, from unlike sites and from random leaps. At each charge of the main search another learned potential relaxed 43 starts. DFT relaxed 18 structures: the lowest of those and some sites picked for their strain or bonding, and at other charges its own lowest and some with a bond opened. The perfect crystal was searched likewise, with 4 in DFT.", "known_errors": "This kind of calculation missed its small check against measurements. In Si, r²SCAN binds neutral O 44% and neutral B 90% more strongly than measured, and neutral Au 53% more weakly, though measurements average over sites. A weaker check of sites, mostly against images of nitride alloys, passed with 9 of 10: in eight cases in GaN, AlN and diamond (four from one experiment) r²SCAN puts the solute on the observed side of the core, as its size alone would, and in GaN it picks the dislocation that gathers more Al, but not the one that gathers more Mg. Binding energies in other hosts, and the charge levels, are unchecked. In 15 repeats, a cell with 1.8 times the atoms changed r²SCAN's binding by 0.025 eV (3%) on average, and by up to 0.08 eV (20%) for a charged dopant in GaAs. In 5, a longer line changed it by 0.016 eV (1%) on average. In 29 random cases, two searches from different seeds, one twice as wide and neither with exchanges of atoms, gave main values within 0.05 eV in 25. For a vacancy and an interstitial in SiC they differed by 0.6 and 0.7 eV (19 and 66%). In 6 cases the energy at some charge differed by over 0.1 eV, so the other charges and the levels are less sure. On 67 bindings in 14 semiconductors, r²SCAN in VASP differed by 0.024 eV (2%) on average, and at most by 0.18 eV (43%), for Cu in InP. That leaves out five in which VASP ended in another spin state, and those in which it gave no value. In 58 tests of r²SCAN, PBEsol and RPBE on small cells, these settings gave forces within 0.5% of those at 600 eV with the default cores.", "charge": {"at_the_core": 0, "in_the_perfect_crystal": 0}, "binding_energy_eV": {"r²SCAN": 0.54, "HSE06": 0.57, "dielectric-dependent r²SCAN hybrid": 0.64}, "agreement": "All find attraction. They span 0.10 eV, or 17% of their mean size.", "by_charge": {"+2": {"r²SCAN at the core": "3 Ga at 1.83–1.94 Å, 0.0 μB", "r²SCAN in the perfect crystal": "leaves holes in a band"}, "+1": {"r²SCAN at the core": "leaves holes in a band", "r²SCAN in the perfect crystal": "not calculated"}, "0": {"r²SCAN at the core": "3 Ga at 1.84–1.93 Å, 0.0 μB", "r²SCAN in the perfect crystal": "4 Ga at 2.07 Å, 0.0 μB", "binding_eV": {"r²SCAN": 0.54, "HSE06": 0.57}}, "−1": {"r²SCAN at the core": "3 Ga at 1.89–1.90 Å, 1.0 μB", "r²SCAN in the perfect crystal": "4 Ga at 2.06 Å, 1.0 μB, and metastable, as freeing carriers to a band gains 0.38 eV"}, "−2": {"r²SCAN at the core": "3 Ga at 1.88–1.89 Å, 0.0 μB", "r²SCAN in the perfect crystal": "4 Ga at 2.05 Å, 0.0 μB, and metastable, as freeing carriers to a band gains 0.89 eV"}}, "charge_levels": {"about": "Transitions between the charges that count, in eV above the perfect crystal's valence edge, so with no shallow, hydrogen-like ones. HSE06 has only the charges that r²SCAN makes stable in or near its gap, at the core or in the crystal. The core's are given only within the window in which the clean core stays neutral, as judged by the clean array's bands and by opening a bond to trap two carriers. Here it's narrowed by a deeper trap, which separate runs found by relaxing a guest's charged form without the guest.", "r²SCAN": {"crystal's_gap": 0.96, "in_the_perfect_crystal": "none found", "window": [0.14, 0.79], "at_the_core": {"0/−2": 0.51}, "binding_eV_with_the_Fermi_level_at_the_window's_ends": [0.54, 1.1]}, "HSE06": {"crystal's_gap": 1.36, "in_the_perfect_crystal": "none found", "window": [0.17, 1.1], "at_the_core": {"+2/0": 0.28, "0/−2": 0.78}, "binding_eV_with_the_Fermi_level_at_the_window's_ends": [0.8, 1.21]}}, "by_place": {"about": "r²SCAN's binding at each unlike place that it relaxed, with the charge 0 there and in the perfect crystal. It leaves out 2 where the defect didn't hold that charge or the other dislocation changed, which may be lower.", "columns": ["x from the core's middle (Å)", "y", "the clean site's volume (% over the crystal's)", "nearest atoms", "binding (eV)"], "rows": [[0.7, -0.5, 5.6, "3 Ga at 1.84–1.93 Å", 0.54], [4.0, -0.4, -3.6, "4 Ga at 2.02–2.10 Å", 0.39], [0.8, -0.5, 5.6, "3 Ga at 1.86–1.92 Å", 0.05], [-9.9, -10.1, 0.2, "4 Ga at 2.07 Å", -0.01, "between the dislocations"]]}, "structures_in_r²SCAN": {"about": "Of the main states. Atoms are given in Å from the guest, with z along the line, and at the core y normal to {111}. The crystal's nearest neighbours are 2.45 Å apart. A Löwdin charge depends on its basis, and suits only a comparison of the two places.", "clean_core": {"period_ang": 8.02, "in_8.02_ang_of_line": {"rings_of_3_4_5_or_7_atoms": {"5": 4, "7": 8}, "atoms_without_their_four_usual_neighbours": {"As bonded to 1 As and 3 Ga": 2, "Ga bonded to 3 As and 1 Ga": 2}}, "shortest_and_longest_bonds_ang": {"Ga–As": [2.39, 2.62], "As–As": [2.59, 2.59], "Ga–Ga": [2.61, 2.61]}, "least_and_greatest_bond_angle_deg": [91, 127]}, "at_the_core": {"ang_from_the_core's_middle": 0.9, "clean_site's_Voronoi_volume_percent_over_the_crystal's": 5.6, "clean_site's_neighbours": {"As": 1, "Ga": 3}, "electron's_potential_energy_at_the_clean_site_over_the_far_atoms'_eV": -0.39, "nearest_atoms": "3 Ga at 1.84–1.93 Å", "ang_off_its_site": 0.93, "host_atoms_that_moved_over_0.3_bonds": 2, "Lowdin_charge_e": -0.79, "moment_added_to_the_cell_muB": 0.0, "atoms": ["N 0.00 0.00 0.00", "Ga -1.46 1.05 -0.40", "Ga 1.72 0.82 0.21", "Ga -0.14 -1.86 -0.51", "As 0.94 -2.94 1.51", "As -0.35 0.13 -3.53", "As 3.15 0.18 -1.79", "As 3.10 0.21 2.17", "As -3.78 0.31 0.08", "As 1.84 3.34 0.77", "As -1.57 3.49 -0.69", "As -2.44 -2.82 -1.24", "As 0.93 -3.00 -2.47", "Ga -0.21 -2.27 3.57", "Ga 1.90 0.96 -3.72", "Ga -3.75 -2.12 0.64", "Ga 3.26 -2.23 1.84"]}, "in_the_perfect_crystal": {"nearest_atoms": "4 Ga at 2.07 Å", "ang_off_its_site": 0.0, "host_atoms_that_moved_over_0.3_bonds": 0, "Lowdin_charge_e": -0.71, "moment_added_to_the_cell_muB": 0.0, "relaxation_volume_from_the_cell's_pressure_ang3": -29.3, "atoms": ["N 0.00 0.00 0.00", "Ga 0.00 -2.07 0.00", "Ga 1.95 0.69 0.00", "Ga -0.97 0.69 1.69", "Ga -0.97 0.69 -1.69", "As 3.37 0.00 -1.95", "As 3.37 0.00 1.95", "As 1.12 -3.17 -1.95", "As 1.12 -3.17 1.95", "As -1.12 3.18 -1.95", "As -1.12 3.18 1.95", "As 2.24 3.18 0.00", "As -3.37 0.00 1.95", "As -3.37 0.00 -1.95", "As -2.25 -3.18 0.00", "As 0.00 0.00 3.91", "As 0.00 0.00 -3.91"]}}, "run_times": ["r²SCAN relaxation of the host alone in the dipole's cell, with a search for lower electronic states, in our DFT code (576 atoms): 50 s on one H100.", "a search of a defect's sites and shapes, with the learned potential PET-MAD, 2 runs (576 atoms): 262 to 268 s each on 16 vCPUs (AMD EPYC).", "r²SCAN relaxation of the defect in the dipole's cell, with a search for lower electronic states, in our DFT code, 18 runs (576 atoms): 50 to 151 s each on one H100.", "relaxations with a learned potential, and not DFT, 9 runs (576 atoms): 4 to 14 s each on one shared H100.", "r²SCAN relaxation of the host after the guest has left, in the dipole's cell, with a search for lower electronic states, in our DFT code, 2 runs (576 atoms): 54 to 77 s each on one H100.", "HSE06 single point of the defect in the dipole's cell, with a search for lower electronic states, in our DFT code, 4 runs (576 atoms): 103 to 113 s each on one H100.", "HSE06 single point of the host alone in the dipole's cell, with a search for lower electronic states, in our DFT code (576 atoms): 85 s on one H200.", "r²SCAN relaxation of carriers that the clean core traps, in the dipole's cell, with a search for lower electronic states, in our DFT code, 3 runs (576 atoms): 52 to 392 s each on one H200.", "HSE06 single point of carriers that the clean core traps, in the dipole's cell, with a search for lower electronic states, in our DFT code, 2 runs (576 atoms): 87 to 94 s each on one H200.", "r²SCAN relaxation of carriers that the clean core traps, in the dipole's cell, with a search for lower electronic states, in our DFT code (576 atoms): 57 s on one H100.", "dielectric-dependent r²SCAN hybrid single point of the defect in the dipole's cell, with a search for lower electronic states, in our DFT code (576 atoms): 129 s on one H100.", "dielectric-dependent r²SCAN hybrid single point of the host alone in the dipole's cell, with a search for lower electronic states, in our DFT code (576 atoms): 117 s on one H200.", "r²SCAN relaxation of the host alone in the perfect supercell, with a search for lower electronic states, in our DFT code (576 atoms): 41 s on one H100.", "r²SCAN relaxation of the defect in the perfect supercell, with a search for lower electronic states, in our DFT code, 4 runs (576 atoms): 47 to 74 s each on one H100.", "HSE06 single point of the defect in the perfect supercell, with a search for lower electronic states, in our DFT code, 2 runs (576 atoms): 106 to 119 s each on one H100.", "HSE06 single point of the host alone in the perfect supercell, with a search for lower electronic states, in our DFT code (576 atoms): 87 s on one H200.", "dielectric-dependent r²SCAN hybrid single point of the defect in the perfect supercell, with a search for lower electronic states, in our DFT code (576 atoms): 128 s on one H100.", "dielectric-dependent r²SCAN hybrid single point of the host alone in the perfect supercell, with a search for lower electronic states, in our DFT code (576 atoms): 114 s on one H200."]}